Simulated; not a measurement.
{"title": "HF breaking the Si–Si back bond of (*Si)₂(*SiH)SiF, with H₂O as the proton's relay, on Si(100)-(2×1), with one H on each dimer atom (doped with As)", "sort": "cleavage of a back bond", "process": "chemical etching, by neutral molecules or atoms in a vacuum, with no ions, light or solvent", "equation": "(*Si)₂(*SiH)SiF + HF(g) + H₂O(g) → (*Si)(*SiH)SiF₂ + *SiH + H₂O(g)", "notation": "A star marks an atom that is bound to the rest of the solid, a dot a dangling bond, and (g) one molecule or atom in the gas.", "surface": "Si(100)-(2×1), with one H on each dimer atom. As took the place of one Si atom below the surface, two bonds from the reacting atom. The cell is neutral. On the reacting Si atom, F took the place of H.", "molecules": ["HF, hydrogen fluoride", "H₂O, water"], "series": [{"series": "A molecule breaks one of a surface atom's bonds (the etchant: HF; the surface: Si(100)-(2×1), with one H on each dimer atom; the site: 1; the bond: to *Si (a back bond); the atom's end groups: F; the atom's bonds to the solid: 3; the dopant: As)", "what_changes": "the proton's relay", "here": "H₂O"}, {"series": "A molecule breaks one of a surface atom's bonds (the etchant: HF; the proton's relay: H₂O; the surface: Si(100)-(2×1), with one H on each dimer atom; the site: 1; the atom's end groups: F; the atom's bonds to the solid: 3; the dopant: As; the kind of bond: one to the solid)", "what_changes": "the bond", "here": "to *Si (a back bond)"}, {"series": "A molecule breaks one of a surface atom's bonds (the etchant: HF; the proton's relay: H₂O; the surface: Si(100)-(2×1), with one H on each dimer atom; the site: 1; the bond: to *Si (a back bond); the atom's end groups: F; the atom's bonds to the solid: 3)", "what_changes": "the dopant", "here": "As"}], "method": {"slab": "The slab was cut from the bulk crystal, with 7 atomic layers and an H-capped back. The lowest 2 layers and their H are held. For this record DFT relaxed all but the 32 held atoms of the slab's 80 (Si₅₅AsH₂₃F), in a periodic cell of 10.87 by 10.87 Å at 90° (1.18 nm²) that is 27.5 Å high. The cell's sides and the held atoms' places were set beforehand, with our DFT code, another plane-wave PAW code.", "dft": "Plane-wave PAW DFT in VASP 6.6.1, with a cutoff of 500 eV, a 2×2 mesh of k-points shifted from Γ by 0.5 and 0.5 of a step, Gaussian smearing of 0.01 eV and a dipole correction. Each gas is one molecule in a box, at the same cutoff. The PAW datasets are VASP's As_GW, F_GW_new, H_GW, O_GW_new and Si, whose projectors are applied in real space on slabs. Structures were converged on r²SCAN+rVV10's own forces, to 0.03 eV/Å unless a doubt says otherwise, by our optimiser, in which a learned potential only chooses the next point. Each energy is then a single point from a fresh start, with its total moment held at a whole number. Where a closed shell on a slab had orbitals that polarise easily, or a narrow gap, a start with opposed moments was tried too, and a triplet if that won, if the gap was narrow or, in r²SCAN+rVV10, if one atom had filled and empty levels close together. A molecule with a small gap was tried at other total moments. Other methods began from r²SCAN+rVV10's moments, and on a slab kept an open shell's total. The lowest state is given, and that search can miss a lower one. The values in HSE06-D3(BJ), rev-vdW-DF2 and RPBE are such single points on r²SCAN+rVV10's structures, and not those methods' own minima or saddles. RPBE has no dispersion term, so can put a state that dispersion binds, as it does a large adsorbed molecule, far too high. Short launches in RPBE start each run, seed its spins, and print the charges of r²SCAN+rVV10's orbitals, which they then hold still. Their energies and forces, of which VASP can warn, aren't used. HSE06's exact exchange is on VASP's coarser grid (PRECFOCK = Fast), which by an estimate puts about 1% of such cases off by 0.02 to 0.05 eV, or over 10% of a small value.", "search": "Paths were searched with the potential PET-MAD (PET-MAD-S 1.6, learned from r²SCAN without spin), with D3(BJ) added. From 2 choices of reacting atoms it relaxed 160 poses with the bonds half made, tried to climb from 10 of them to saddles, and drove the bonds from 16 other starts, and found 6 paths, repeats included. 6 of the lowest paths were then tried in DFT. Each saddle has a negative curvature in DFT, and was followed down on both sides. A lower path, or another reaction altogether, may exist. Any barrier between the gas and the path's start wasn't searched for in DFT. Beside those counts, a second search from 31 new starts, with another learned potential, offered DFT two further paths. The lowest product was also sought by a second search, from new starts. ", "zero_point_terms": "They are harmonic, from the vibrations of 15 atoms at and around the reacting bonds, with all the others held. DFT's are from central differences of 0.03 Å, which soften the turning of an X–H, so that a free H₂'s or HF's reads up to about 200i cm⁻¹. "}, "known_errors": ["Where 17 saddles from the same search were set against experiments, mostly for small molecules on silicon and metals, r²SCAN+rVV10's energy from the gas was off by 0.38 eV on average (70% of their mean size), and too low in 16. Against seven measured activation energies of eliminations from silanes, halodisilanes and germanes in the gas, r²SCAN+rVV10 with zero-point terms was off by 0.18 eV on average (8%), and missed our mark on the changes between like reactions (0.28 eV off, or about 100% of their mean size). On those molecules ωB97M-V (7%) and CCSD(T) (5%) met our marks. The highest step of one atom's removal didn't predict the measured activation energies of eight whole etches of Si and SiO₂, and missed our mark. Three of those, all by halogens or their atoms, had a stage for which no path to a stable product was found, and the other five were off by 0.8 eV on average (about 80%). These checks, and any counts of repeated searches, are from calculations in our DFT code, another code. The quickest 26 of 28 steps that were searched afresh in both codes had the same sort of outcome, though in one a search found only a part of the path. Their r²SCAN+rVV10 barriers and other energies differed by a mean 0.018 eV (under 2%), and by at most 0.05 eV but for two reaction energies (0.13 and 0.28 eV), whose searches probably found different products. The other 2 weren't compared.", "In a random 44 steps with a whole barrier, a harder search from another seed moved that by a mean 0.04 eV (3%), and lowered no highest saddle by over 0.05 eV, but in two it found only a barrier 0.3 or 0.5 eV (5 or 48%) higher. Of eight with a partial or stray path, it lowered one by 1.05 eV (75% of those barriers' mean). Of 11 with no barrier, it gave a saddle in one. ", "Energies are electronic ones, extrapolated to no smearing, with no zero-point, thermal or entropy terms and no spin–orbit coupling. They hold for this slab and coverage, and the slab's size wasn't varied for this case.", "One dopant atom in so small a slab is very heavy doping (about 2% of its Si atoms), with no depletion layer. Where its carrier leaves the band for the reacting site, the k-mesh is coarse: in our DFT code a finer one lowered two such barriers on B-doped Si by 0.09 eV (6%). "], "doubts": ["This is the flat monohydride, whereas a wafer that was last cleaned in HF is rougher and richer in H.", "Some of these results are doubtful; see the notes after them."], "reacting_bonds": {"mechanism_searched": "The reacting Si atom gains F, and the Si atom from which it parts gains H. The proton goes by way of H₂O, which takes it and gives up one of its own.", "site_and_mechanism": "by a relay", "bonds_to_form": ["Si49–F81", "O83–H82", "Si41–H84"], "bonds_to_break": ["F81–H82", "O83–H84", "Si49–Si41"]}, "outcome": "One saddle was found on the path. On the way other bonds change, and later change back (in intermediate 1, As37–Si41 and Si48–Si49 parted). ", "values": [{"quantity": "barrier", "definition": "The energy of the saddle less that of the adsorbed complex. The path itself starts 0.10 eV above the latter, and no barrier between those two was calculated.", "eV": {"r²SCAN+rVV10": 1.04, "HSE06-D3(BJ)": 1.32, "rev-vdW-DF2": 1.03, "RPBE": 1.19}, "agreement": "The slab's 3 methods with dispersion span 0.29 eV, or 28% of r²SCAN+rVV10's value.", "zero_point_term_to_add_eV": {"r²SCAN+rVV10": -0.14}}, {"quantity": "saddle's energy from the gas"}, {"quantity": "reverse barrier", "definition": "The energy of the saddle less that of the path's end.", "eV": {"r²SCAN+rVV10": 0.96, "HSE06-D3(BJ)": 0.96, "rev-vdW-DF2": 0.88, "RPBE": 0.91}, "agreement": "The slab's 3 methods with dispersion span 0.08 eV, or 8% of r²SCAN+rVV10's value.", "zero_point_term_to_add_eV": {"r²SCAN+rVV10": -0.01}}, {"quantity": "adsorption energy", "definition": "The energy of the adsorbed complex less that of the reactants apart. It's negative where the gas binds, before it reacts. Only places near the reacting sites were searched.", "eV": {"r²SCAN+rVV10": -0.95, "HSE06-D3(BJ)": -0.84, "rev-vdW-DF2": -0.88, "RPBE": -0.28}, "agreement": "The slab's 3 methods with dispersion agree on the sign, and span 0.11 eV, or 12% of r²SCAN+rVV10's value. RPBE, without dispersion, has the same sign as r²SCAN+rVV10.", "zero_point_term_to_add_eV": {"r²SCAN+rVV10": 0.17}}, {"quantity": "reaction energy", "definition": "The energy of the products apart less that of the reactants apart. It's negative where the step releases energy. The surface after was relaxed from this path's end, and may not be in its lowest form.", "eV": {"r²SCAN+rVV10": -0.46, "HSE06-D3(BJ)": -0.14, "rev-vdW-DF2": -0.35, "RPBE": 0.0}, "agreement": "The slab's 3 methods with dispersion agree on the sign, and span 0.32 eV, or 70% of r²SCAN+rVV10's value.", "zero_point_term_to_add_eV": {"r²SCAN+rVV10": 0.0}}, {"quantity": "reaction energy to the lowest product found", "definition": "The same equation's energy, to the lowest product of a separate search over sites and conformers, which a learned potential proposed and DFT relaxed. No path to that product is given. This case's series take this value. Its route or site: by a relay. In it Si41 is bonded to H84, Si34, Si50 and As37; Si49 is bonded to F81, F80, Si52 and Si48; F81 is bonded to Si49; H84 is bonded to Si41.", "eV": {"r²SCAN+rVV10": -0.82, "HSE06-D3(BJ)": -0.6, "rev-vdW-DF2": -0.68, "RPBE": -0.3}, "agreement": "The slab's 3 methods with dispersion agree on the sign, and span 0.22 eV, or 27% of r²SCAN+rVV10's value. RPBE, without dispersion, has the same sign as r²SCAN+rVV10."}, {"quantity": "reaction energy before anything leaves", "definition": "The energy of the path's end less that of the reactants apart.", "eV": {"r²SCAN+rVV10": -0.88, "HSE06-D3(BJ)": -0.49, "rev-vdW-DF2": -0.72, "RPBE": 0.0}, "agreement": "The slab's 3 methods with dispersion agree on the sign, and span 0.39 eV, or 44% of r²SCAN+rVV10's value.", "zero_point_term_to_add_eV": {"r²SCAN+rVV10": 0.04}}, {"quantity": "desorption energy of what leaves", "definition": "The energy of the products apart less that of the path's end. It includes the surface's relaxation afterwards, and no barrier to it was searched for. In r²SCAN+rVV10 its surface after the step lies 0.36 eV above the lowest product found, so a better way to the gas may need up to that much less.", "eV": {"r²SCAN+rVV10": 0.41, "HSE06-D3(BJ)": 0.35, "rev-vdW-DF2": 0.37, "RPBE": 0.0}, "agreement": "The slab's 3 methods with dispersion agree on the sign, and span 0.06 eV, or 15% of r²SCAN+rVV10's value.", "zero_point_term_to_add_eV": {"r²SCAN+rVV10": -0.04}}], "notes": ["Where two minima follow each other on the path, the saddle between them wasn't located. They can differ in conformation or in bonding.", "No saddle was located between intermediate 1 and the path's end. But a chain of 26 DFT points joins them, in steps of at most 0.45 Å for an atom and 0.15 Å for a bond, and in r²SCAN+rVV10 its top lies at -0.56 eV, against +0.09 eV for the saddle.", "HSE06-D3(BJ)'s values, and any that build on them, are less sure for the surface before the step and the adsorbed complex, where r²SCAN+rVV10's gap is under 0.3 eV, since exact exchange on so few k-points can open a false gap."], "states": {"about": "All of these are r²SCAN+rVV10's, unless a key names another method. An atom's number is its place in the cell, and a bonded neighbour is any atom within about 1.3 times the sum of the covalent radii, which at a saddle can be a mere contact. Energies count from the surface before the step, with any arriving gas far away. An imaginary wavenumber is from DFT's curvature along a direction that the optimiser's model gave, so its size is roughly a lower limit. Stiff vibrations are the harmonic ones above 1300 cm⁻¹, of the atoms around the reacting bonds alone. An atom's moment is that within its Voronoi cell. A slab's gap and edges are those of the whole thin slab at its k-points, surface states and underside included, so they aren't the material's own. Those points omit Γ, so they can overstate even the slab's gap, and serve only to compare states. Where a molecule has no bound empty level, its LUMO is a state of its box. The dipole is the whole cell's, and is positive where its positive end is on top. Bader's charges are left out where their basins were doubtful, and on a slab with covalent bonds between like atoms, where their signs can mislead. Hirshfeld's are on another scale, and are usually several times smaller. ", "in_order": [{"state": "the surface before the step", "is": "a minimum", "lengths_Å": {"Si49–Si41": 2.35}, "stiff_vibrations_per_cm": [2158, 2166], "bonded_neighbours_Å": {"Si41": "Si49 2.35, Si50 2.35, Si34 2.37, As37 2.40", "Si49": "F80 1.62, Si48 2.34, Si41 2.35, Si52 2.40"}, "hirshfeld_charges_e": {"Si41": 0.03, "Si49": 0.17}, "moments_muB": {"cell": 1.0}, "gap_eV": {"r²SCAN+rVV10": 0.0, "HSE06-D3(BJ)": 0.0}, "dipole_e_Å": -0.07}, {"state": "the first arriving gas", "is": "a molecule of HF", "lengths_Å": {"F81–H82": 0.92}, "stiff_vibrations_per_cm": [4055], "bonded_neighbours_Å": {"F81": "H82 0.92", "H82": "F81 0.92"}, "hirshfeld_charges_e": {"F81": -0.22, "H82": 0.22}, "homo_lumo_gap_eV": {"r²SCAN+rVV10": 9.72, "HSE06-D3(BJ)": 10.73}}, {"state": "the second arriving gas", "is": "a molecule of H₂O", "lengths_Å": {"O83–H84": 0.96}, "stiff_vibrations_per_cm": [1629, 3778, 3882], "bonded_neighbours_Å": {"O83": "H84 0.96, H85 0.96", "H84": "O83 0.96"}, "hirshfeld_charges_e": {"O83": -0.31, "H84": 0.15}, "homo_lumo_gap_eV": {"r²SCAN+rVV10": 7.19, "HSE06-D3(BJ)": 7.95}}, {"state": "the adsorbed complex", "is": "a minimum off the path, the lowest that was found with the gas whole, which may lie at another site", "energy_eV": -0.95, "lengths_Å": {"O83–H82": 1.51, "F81–H82": 0.98, "O83–H84": 0.96, "H85–F80": 1.88, "F81–Si41": 2.87}, "stiff_vibrations_per_cm": [1630, 2153, 2184, 2893, 3684, 3795], "bonded_neighbours_Å": {"Si41": "Si49 2.35, Si50 2.35, Si34 2.38, As37 2.42", "F80": "Si49 1.64", "F81": "H82 0.98", "H82": "F81 0.98", "O83": "H84 0.96, H85 0.97", "H84": "O83 0.96", "H85": "O83 0.97"}, "hirshfeld_charges_e": {"Si41": 0.04, "F80": -0.18, "F81": -0.19, "H82": 0.12, "O83": -0.21, "H84": 0.17, "H85": 0.15}, "moments_muB": {"cell": 1.0}, "gap_eV": {"r²SCAN+rVV10": 0.0, "HSE06-D3(BJ)": 0.0}, "dipole_e_Å": 0.15}, {"state": "the path's start", "is": "a minimum", "energy_eV": -0.85, "lengths_Å": {"Si49–F81": 3.31, "O83–H82": 1.56, "Si41–H84": 4.51, "F81–H82": 0.97, "O83–H84": 0.96, "Si49–Si41": 2.36}}, {"state": "the saddle", "is": "a saddle", "energy_eV": 0.09, "lengths_Å": {"Si49–F81": 1.76, "O83–H82": 1.0, "Si41–H84": 1.92, "F81–H82": 1.68, "O83–H84": 1.26, "Si49–Si41": 2.39}, "angles_deg": {"H82–F81–Si49": 103, "Si41–Si49–F81": 88, "F81–H82–O83": 148, "H84–O83–H82": 94, "O83–H84–Si41": 156, "Si49–Si41–H84": 77}, "imaginary_wavenumber_per_cm": 755, "stiff_vibrations_per_cm": [1311, 1620, 2154, 2158, 3210, 3660], "bonded_neighbours_Å": {"Si41": "Si50 2.36, Si34 2.37, Si49 2.39, As37 2.66", "Si49": "F80 1.66, F81 1.76, Si41 2.39, Si52 2.44, Si48 2.48", "F81": "Si49 1.76", "H82": "O83 1.00", "O83": "H85 0.97, H82 1.00", "H84": "none"}, "hirshfeld_charges_e": {"Si41": -0.02, "Si49": 0.19, "F81": -0.2, "H82": 0.15, "O83": -0.12, "H84": 0.06}, "moments_muB": {"cell": 1.0, "H84": 0.28, "Si41": 0.13, "O83": 0.12, "As37": 0.11}, "gap_eV": {"r²SCAN+rVV10": 0.71, "HSE06-D3(BJ)": 1.09}, "dipole_e_Å": -0.01}, {"state": "intermediate 1", "is": "a minimum", "energy_eV": -0.82, "lengths_Å": {"Si49–F81": 1.63, "O83–H82": 0.96, "Si41–H84": 1.51, "F81–H82": 2.43, "O83–H84": 2.75, "Si49–Si41": 2.38}, "other_bonds_since_the_reactants": "As37–Si41 and Si48–Si49 parted"}, {"state": "the path's end", "is": "a minimum", "energy_eV": -0.88, "lengths_Å": {"Si49–F81": 1.61, "O83–H82": 0.96, "Si41–H84": 1.51, "F81–H82": 2.46, "O83–H84": 3.25, "Si49–Si41": 3.24}, "stiff_vibrations_per_cm": [1616, 2006, 2153, 2156, 3733, 3828], "bonded_neighbours_Å": {"Si41": "H84 1.51, Si34 2.34, Si50 2.36, As37 2.81", "Si49": "F81 1.61, F80 1.63, Si52 2.37, Si48 2.40", "F81": "Si49 1.61", "H82": "O83 0.96", "O83": "H85 0.96, H82 0.96", "H84": "Si41 1.51"}, "hirshfeld_charges_e": {"Si41": 0.04, "Si49": 0.29, "F81": -0.18, "H82": 0.15, "O83": -0.25, "H84": -0.09}, "moments_muB": {"cell": 1.0, "Si41": 0.43}, "gap_eV": {"r²SCAN+rVV10": 0.73, "HSE06-D3(BJ)": 1.03}, "dipole_e_Å": -0.05}, {"state": "the surface after the step", "is": "a minimum", "lengths_Å": {"Si49–F81": 1.6, "Si41–H84": 1.51, "Si49–Si41": 3.28}, "stiff_vibrations_per_cm": [2040, 2156, 2161], "bonded_neighbours_Å": {"Si41": "H84 1.51, Si34 2.34, Si50 2.36, As37 2.82", "Si49": "F81 1.60, F80 1.62, Si52 2.36, Si48 2.42", "F81": "Si49 1.60", "H84": "Si41 1.51"}, "hirshfeld_charges_e": {"Si41": 0.04, "Si49": 0.31, "F81": -0.18, "H84": -0.09}, "moments_muB": {"cell": 1.0, "Si41": 0.44}, "gap_eV": {"r²SCAN+rVV10": 0.75, "HSE06-D3(BJ)": 1.04}, "band_edges_from_the_vacuum_eV": {"r²SCAN+rVV10": {"highest_filled": -4.94, "lowest_empty": -4.19}, "HSE06-D3(BJ)": {"highest_filled": -5.11, "lowest_empty": -4.07}}, "dipole_e_Å": -0.26}, {"state": "the leaving gas", "is": "a molecule of H₂O", "lengths_Å": {"O83–H82": 0.96}, "stiff_vibrations_per_cm": [1634, 3779, 3882], "bonded_neighbours_Å": {"H82": "O83 0.96", "O83": "H82 0.96, H85 0.96"}, "hirshfeld_charges_e": {"H82": 0.15, "O83": -0.31}, "homo_lumo_gap_eV": {"r²SCAN+rVV10": 7.2, "HSE06-D3(BJ)": 7.96}}]}, "structures": {"about": "Positions in Å of the reacting groups and the atoms that hold them, with the vacuum along +z. The minima and saddles are r²SCAN+rVV10's. The slab is periodic in its plane, so two bonded atoms may be printed a cell apart.", "the path's start": "Si34 2.71 8.16 12.46; As37 5.43 5.43 12.21; Si41 4.12 6.75 13.75; Si48 1.41 3.99 13.68; Si49 3.21 4.89 14.87; Si50 5.97 7.65 14.91; Si52 4.91 3.20 14.93; F80 2.69 5.34 16.35; F81 5.55 5.36 17.16; H82 4.97 5.93 17.68; O83 3.88 6.80 18.37; H84 4.00 7.73 18.15; H85 3.13 6.50 17.85", "the saddle": "Si34 2.70 8.17 12.48; As37 5.34 5.50 12.29; Si41 3.94 6.91 14.05; Si48 1.54 4.06 13.76; Si49 3.27 4.97 15.27; Si50 5.98 7.70 14.95; Si52 4.90 3.17 14.98; F80 2.02 5.19 16.35; F81 4.31 5.51 16.58; H82 3.54 6.90 17.12; O83 2.98 7.70 16.90; H84 3.20 7.64 15.66; H85 2.07 7.37 16.97", "the path's end": "Si34 2.70 8.22 12.43; As37 5.30 5.52 12.30; Si41 3.79 7.02 14.13; Si48 1.48 4.01 13.85; Si49 3.13 4.20 15.58; Si50 5.89 7.68 14.98; Si52 5.09 3.03 14.97; F80 2.54 3.17 16.69; F81 3.37 5.44 16.58; H82 1.01 6.13 16.71; O83 0.40 5.47 16.37; H84 2.80 7.34 15.23; H85 0.41 4.76 17.03"}, "notes_on_the_results": {"doubts": ["In the surface before the step, the path's start and the adsorbed complex the slab has no gap over its k-points, as where a carrier spreads through it, so its total moment is only the one that was imposed. "]}, "run_times": ["r²SCAN+rVV10 relaxation in VASP, with the learned potential PET-MAD choosing the steps (80 atoms): 755 s on 16 vCPUs (AMD EPYC).", "r²SCAN+rVV10 single point in VASP, after a rough start in RPBE, 23 runs (80 to 85 atoms): 318 to 1,152 s each on 32 vCPUs (AMD EPYC, Intel Xeon).", "search for the step's paths with the learned potential PET-MAD and D3(BJ) (85 atoms): 2,584 s on 16 vCPUs (AMD EPYC).", "starts for a second search with the learned potential PET-MAD and D3(BJ) (85 atoms): 242 s on 8 vCPUs (AMD EPYC).", "searches for saddles and their ends with a learned potential, and not DFT (85 atoms): 103 s on one shared H100.", "single points on a second search's paths with the learned potential PET-MAD and D3(BJ) (85 atoms): 70 s on 4 vCPUs (AMD EPYC).", "r²SCAN+rVV10 relaxation in VASP, with the learned potential PET-MAD choosing the steps, 13 runs (80 to 85 atoms): 361 to 975 s each on 32 vCPUs (AMD EPYC, Intel Xeon).", "r²SCAN+rVV10 relaxation of a molecule in VASP, with the learned potential PET-MAD choosing the steps, 4 runs (2 to 3 atoms): 79 to 135 s each on 8 vCPUs (AMD EPYC, Intel Xeon).", "r²SCAN+rVV10 single point of a molecule in VASP, after a rough start in RPBE, 4 runs (2 to 3 atoms): 88 to 127 s each on 8 vCPUs (AMD EPYC, Intel Xeon).", "r²SCAN+rVV10 search for saddles and their ends in VASP, with the learned potential PET-MAD choosing the steps (85 atoms): 55,689 s on 32 vCPUs (Intel Xeon).", "search for the lowest product with the learned potential PET-MAD and D3(BJ), 2 runs (82 to 85 atoms): 237 to 256 s each on 16 vCPUs (AMD EPYC).", "first guesses at the step's saddles with the learned potential PET-MAD and D3(BJ) (82 atoms): 293 s on 16 vCPUs (AMD EPYC).", "relaxations with a learned potential, and not DFT (82 atoms): 35 s on one shared H100.", "checks of the proposed structures with the learned potential PET-MAD and D3(BJ) (82 atoms): 20 s on 8 vCPUs (AMD EPYC).", "rev-vdW-DF2 single point in VASP, after a rough start in RPBE, 10 runs (80 to 85 atoms): 244 to 341 s each on 32 vCPUs (AMD EPYC, Intel Xeon).", "RPBE single point in VASP, after a rough start in RPBE, 10 runs (80 to 85 atoms): 197 to 664 s each on 32 vCPUs (AMD EPYC, Intel Xeon).", "HSE06-D3(BJ) single point in VASP, after a rough start in RPBE, 10 runs (80 to 85 atoms): 804 to 2,113 s each on 32 vCPUs (AMD EPYC, Intel Xeon).", "rev-vdW-DF2 single point of a molecule in VASP, after a rough start in RPBE, 4 runs (2 to 3 atoms): 30 to 54 s each on 8 vCPUs (AMD EPYC, Intel Xeon).", "RPBE single point of a molecule in VASP, after a rough start in RPBE, 4 runs (2 to 3 atoms): 18 to 23 s each on 8 vCPUs (AMD EPYC, Intel Xeon).", "HSE06-D3(BJ) single point of a molecule in VASP, after a rough start in RPBE, 4 runs (2 to 3 atoms): 25 to 37 s each on 8 vCPUs (AMD EPYC, Intel Xeon).", "r²SCAN+rVV10 force constants by finite differences in VASP, 11 runs (80 to 85 atoms): 7,909 to 20,349 s each on 32 vCPUs (AMD EPYC, Intel Xeon).", "r²SCAN+rVV10 force constants by finite differences in VASP, 4 runs (2 to 3 atoms): 263 to 702 s each on 8 vCPUs (AMD EPYC, Intel Xeon).", "r²SCAN+rVV10 search for a saddle and its ends in VASP, with the learned potential PET-MAD choosing the steps (85 atoms): 6,036 s on 32 vCPUs (Intel Xeon).", "r²SCAN+rVV10 chain of points between two minima in VASP, with the learned potential PET-MAD choosing the steps (85 atoms): 5,180 s on 32 vCPUs (Intel Xeon)."]}